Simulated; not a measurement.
{"formula": "Mn3Nb(PO4)6", "space_group": "R3", "property": "electric field gradients and quadrupole couplings", "method": {"name": "r²SCAN+U (U = 1.7 eV on Mn)", "program": "dft", "known_error": "In our tests on 74 crystals, none a known magnet or with a U, 83 quadrupole couplings lay typically 10% from the measured ones, but small ones can be far off, and in four salts with nearly degenerate d orbitals Fe's Mössbauer splittings were mostly 1.6 to 3 times too large."}, "notes": ["The gradients are for atoms at rest. Vzz is the tensor's principal value of largest size. A coupling is the size of eQVzz/h, for the isotope's tabulated quadrupole moment Q (Stone, IAEA, INDC(NDS)-0833, 2021). A site's number counts its element's sites in the structure's order.", "The gradients are those of the magnetic state, whose order, uneven filling of the orbitals or slight distortion can give a site a gradient or an asymmetry that the structure's symmetry forbids. Where it makes a site's atoms differ, the largest is given. An NQR line leaves out the hyperfine field of that order, which would split it.", "The remaining notes are on the crystal's structure and ground state.", "r²SCAN+U can choose the wrong magnetic order, or give one to a crystal that really has none."], "caution": "Some of these results are doubtful; see the notes after them.", "structure": {"cell": {"a": 8.211, "c": 21.7}, "sites": [["Mn", "3a", 0, 0, 0], ["Mn", "3a", 0, 0, 0.2114], ["Mn", "3a", 0, 0, 0.5069], ["Nb", "3a", 0, 0, 0.7205], ["P", "9b", 0.0046, 0.2909, 0.606], ["P", "9b", 0.0137, 0.7289, 0.1104], ["O", "9b", 0.0784, 0.2177, 0.2606], ["O", "9b", -0.022, 0.7943, 0.7708], ["O", "9b", 0.0825, 0.218, 0.5551], ["O", "9b", 0.018, 0.821, 0.0489], ["O", "9b", 0.1432, 0.4722, 0.3334], ["O", "9b", 0.1946, 0.7383, 0.829], ["O", "9b", 0.1428, 0.5009, 0.6128], ["O", "9b", 0.2107, 0.7631, 0.1231]], "relaxed_in": "r²SCAN+U (U = 1.7 eV on Mn)", "starting_structure": "a calculated one from the Materials Project"}, "values": {"sites": {"Mn1": {"Vzz_1e21_V_per_m2": -0.3, "asymmetry": 0.0, "isotope": "55Mn", "quadrupole_coupling_size_MHz": 2.37, "highest_NQR_line_MHz": 0.711}, "Mn2": {"Vzz_1e21_V_per_m2": 0.01}, "Mn3": {"Vzz_1e21_V_per_m2": 0.3, "asymmetry": 0.0, "isotope": "55Mn", "quadrupole_coupling_size_MHz": 2.39, "highest_NQR_line_MHz": 0.718}, "Nb": {"Vzz_1e21_V_per_m2": 0.04, "asymmetry": 0.0, "Vzz_axis": "along c", "isotope": "93Nb", "quadrupole_coupling_size_MHz": 0.347, "highest_NQR_line_MHz": 0.058}, "P1": {"Vzz_1e21_V_per_m2": 1.53, "asymmetry": 0.22}, "P2": {"Vzz_1e21_V_per_m2": -1.57, "asymmetry": 0.57}, "O1": {"Vzz_1e21_V_per_m2": 10.7, "asymmetry": 0.14, "isotope": "17O", "quadrupole_coupling_size_MHz": 6.62, "highest_NQR_line_MHz": 1.98}, "O2": {"Vzz_1e21_V_per_m2": 8.85, "asymmetry": 0.15, "isotope": "17O", "quadrupole_coupling_size_MHz": 5.48, "highest_NQR_line_MHz": 1.64}, "O3": {"Vzz_1e21_V_per_m2": 11.0, "asymmetry": 0.49, "isotope": "17O", "quadrupole_coupling_size_MHz": 6.82, "highest_NQR_line_MHz": 1.96}, "O4": {"Vzz_1e21_V_per_m2": 11.7, "asymmetry": 0.23, "isotope": "17O", "quadrupole_coupling_size_MHz": 7.22, "highest_NQR_line_MHz": 2.14}, "O5": {"Vzz_1e21_V_per_m2": 9.2, "asymmetry": 0.15, "isotope": "17O", "quadrupole_coupling_size_MHz": 5.69, "highest_NQR_line_MHz": 1.7}, "O6": {"Vzz_1e21_V_per_m2": 10.5, "asymmetry": 0.24, "isotope": "17O", "quadrupole_coupling_size_MHz": 6.48, "highest_NQR_line_MHz": 1.92}, "O7": {"Vzz_1e21_V_per_m2": 11.0, "asymmetry": 0.3, "isotope": "17O", "quadrupole_coupling_size_MHz": 6.81, "highest_NQR_line_MHz": 2.01}, "O8": {"Vzz_1e21_V_per_m2": 10.8, "asymmetry": 0.37, "isotope": "17O", "quadrupole_coupling_size_MHz": 6.68, "highest_NQR_line_MHz": 1.96}}}, "ground_state": {"method": "r²SCAN+U", "program": "dft", "energy_above_hull_meV_per_atom": 44, "magnetic_order": "ferrimagnetic", "kind_of_order_is_decided_in_this_method": false}, "notes_on_the_results": {"notes": ["By Löwdin's projections, Nb's d orbitals hold 2.88 electrons, and dxy + dx²−y² − (dxz + dyz)/2 − dz² is +0.01, with z along the axis of Vzz. These counts move charge from anions to cations, so they compare only between sites with like neighbours, and to about 0.03 electron. A positive imbalance makes Vzz more positive, but uneven p orbitals, which aren't counted, often outweigh it.", "At Mn1, Mn2, Mn3, P1, P2, O1, O2, O3, O4, O5, O6, O7 and O8, a coarser mesh of k-points may change the gradient by up to a quarter, or by 0.04 × 10²¹ V/m² where it is small.", "At Mn2 the asymmetry comes out as 0.00, and 55Mn's coupling and highest NQR line as 0.117 and 0.035 MHz. Only Vzz is given as a value, and it shows only that the gradient is near zero, since in a metal so small a one may be mostly the k-mesh's noise.", "The remaining notes are on the crystal's structure and ground state.", "The crystal's relaxation moved far from the starting structure.", "The magnetic order is undecided, since the lowest states are too close to rank with confidence.", "The electrons with a U may settle in several states, and this is the lowest that a search found in this cell.", "The ground state's Fermi level lies less than 0.1 eV below a gap of about 1.8 eV, with 1 hole between them for every 34 atoms. A functional without exact exchange, or a high symmetry, can spread out a carrier that the real crystal traps.", "The crystal comes out as a metal with its U, which suits insulators: a U favours moments, and an order of charges or orbitals that would open a gap can be missed."]}, "run_times": {"this_property": ["r²SCAN+U single point with electric field gradients, 2 runs (34 atoms, spin-polarised): 73 s (5×5×5 k-mesh) and 2.9 min (320 k-points) on 16 vCPUs (AMD EPYC).", "r²SCAN+U single point (34 atoms, 6×6×6 k-mesh, spin-polarised): 2.6 min on 16 vCPUs (AMD EPYC).", "Together these used 1.8 vCPU-hours."]}}